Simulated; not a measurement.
{"formula": "HgIn2PaBr6", "space_group": "C2", "property": "effective masses", "method": {"name": "r²SCAN+rVV10 without spin–orbit coupling or phonons, as the bare bands' conductivity masses, averaged over each edge's carriers at 300 K", "program": "The DFT code and BoltzTraP2 26.3.1", "known_error": "Our tests don't cover masses that fail their checks, or that are from a gap under 0.1 eV."}, "notes": ["In reality an actinide's 5f bands are much changed by spin–orbit coupling and by correlation, which are left out, so the figures for any edge that is made of them are only a rough guide.", "The remaining notes are on the crystal's structure and ground state.", "Few compounds of Pa have been made, so a missing competing phase is likelier than usual.", "A partly filled 5f shell has several states in r²SCAN, and a calculation can end in one that is up to 0.1 eV per atom above the lowest, with another gap and another ranking of the magnetic orders.", "r²SCAN puts the filled 5f levels of protactinium too high and the empty ones too low, so the real gap may be much wider than r²SCAN's, as it was by 1.5 to 2 eV in our tests of three dioxides.", "The ground state's two gaps alone don't show whether spin–orbit coupling has inverted the bands.", "r²SCAN+rVV10 can choose the wrong magnetic order, or give one to a crystal that really has none."], "caution": "Some of these results are doubtful; see the notes after them.", "structure": {"cell": {"a": 8.201, "b": 11.086, "c": 7.38, "beta": 105.13}, "sites": [["Hg", "2a", 0, 0, 0], ["In", "4c", 0.1797, 0.5002, 0.039], ["Pa", "2b", 0, 0.7494, 0.5], ["Br", "2b", 0, 0.5002, 0.5], ["Br", "2b", 0, 0.9992, 0.5], ["Br", "4c", 0.188, 0.2587, 0.2233], ["Br", "4c", 0.1893, 0.7408, 0.231]], "relaxed_in": "r²SCAN+rVV10", "starting_structure": "a calculated one from the Alexandria database"}, "values": {"electron_mass_mₑ": null, "hole_mass_mₑ": null}, "ground_state": {"method": "r²SCAN+rVV10", "program": "dft", "energy_above_hull_meV_per_atom": 36, "magnetic_order": "ferromagnetic", "kind_of_order_is_decided_in_this_method": false}, "notes_on_the_results": {"notes": ["Carrier masses, by BoltzTraP2 on the DFT code's bands in r²SCAN+rVV10 without spin–orbit coupling, whose gap is 0.34 eV. They are averaged over the carriers in all of a band edge's valleys at 300 K, with one relaxation time. Below, k is in the reciprocal axes of the conventional cell. The figures in these notes are only a guide, and aren't given as values.", "Electrons, whose edge lies at a point near k = (0.51, 0.02, −0.3): 0.030 mₑ along a, 3.78 normal to the ab plane and 7.39 along b, with a harmonic mean of 0.088. Their density-of-states mass, that of one band with both spins which would hold as many carriers as all their valleys do, is 1.01 mₑ. At the edge's own wavevector, the next band of its spin lies 0.80 eV higher. Among the states within 0.1 eV of the edge, that vertical distance falls to about 0.69 eV. The other spin's edge lies about 0.02 eV higher.", "Holes, whose edge lies at a point near k = (0.49, 0, 0.09): 0.073 mₑ along a, 5.13 normal to the ab plane and 29.5 along b, with a harmonic mean of 0.21. Their band comes within 0.02 eV of that edge at the zone-boundary point k = (0.5, 0.5, 0). Their density-of-states mass, that of one band with both spins which would hold as many carriers as all their valleys do, is 2.04 mₑ. At the edge's own wavevector, the next band of its spin lies 2.09 eV lower. Among the states within 0.1 eV of the edge, that vertical distance falls to about 0.01 eV. The other spin's edge lies at about the same level.", "The interpolation failed our checks on a uniform k-mesh of 180 points, so these masses are from one of 1,400, with any finer points near the band edges.", "These masses aren't settled, since they fail our usual checks: an interpolated band edge lies 19 meV from the calculated one.", "The remaining notes are on the crystal's structure and ground state.", "The crystal's relaxation began in space group P1 with 10 atoms in the primitive cell, and ended within 0.03 Å of the higher symmetry of space group C2.", "The ground state's moments on protactinium are the spins alone, without the orbital moments that spin–orbit coupling brings. The real moments on protactinium, and their order, may be quite different, or they may vanish.", "The magnetic order is undecided, since the lowest states are too close to rank with confidence.", "An earlier run with moments ended about 12 meV per atom below the ground state that is given, in a state of the electrons that the final runs didn't find again. So the crystal's energy is probably too high by about that, and the differences between its magnetic orders are in doubt."]}, "run_times": {"this_property": ["r²SCAN+rVV10 single point with band energies, 32 runs (10 atoms, 144 k-points, spin-polarised): from 23 s (bands at 2 k-points) to 4.4 min (bands at 861 k-points) on 16 vCPUs, summing to 64 min.", "BoltzTraP2, band interpolation and Boltzmann transport (10 atoms, 5 bands, 606 irreducible k-points): 6 s on 4 vCPUs (AMD EPYC).", "BoltzTraP2, band interpolation and Boltzmann transport, 2 runs (10 atoms, 5 bands): 25 s (1,700 irreducible k-points) and 3.4 min (5,012 irreducible k-points) on 32 vCPUs.", "Together these used 19 vCPU-hours."]}}